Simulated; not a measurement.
{"formula": "BiAuO2", "space_group": "P6_3/mmc", "property": "refractive index and optical absorption", "method": {"name": "r²SCAN with spin–orbit coupling, by independent particles, with the shift that would give HSE06's gap without the coupling, and without excitons, local fields or phonons", "program": "dft", "known_error": "In our tests it missed 15 measured gaps of compounds of Tl, Pb or Bi by 0.4 eV on average, mostly too low, and eight refractive indices were 4% too high."}, "notes": ["Each transition is smeared by 0.1 eV, which limits how well an onset is placed.", "The remaining notes are on the crystal's structure and ground state.", "With spin–orbit coupling a gap in r²SCAN is usually too narrow, so it needn't be nearer the real one than the gap without."], "caution": "The crystal's structure or ground state is in some doubt; see the notes after the results.", "values": {"refractive_index_at_long_wavelengths": 2.54, "electronic_permittivity": 6.47, "refractive_index_at_589_nm": 2.81, "refractive_index_at_589_nm_by_polarisation": {"across c": 2.9, "along c": 2.63}, "birefringence_at_long_wavelengths": 0.176, "birefringence_at_589_nm": 0.273, "abbe_number": null, "onset_of_direct_absorption_at_1_per_μm_eV": 2.25, "onset_above_band_gap_eV": 1.22, "onset_of_direct_absorption_at_10_per_μm_eV": 2.86, "direct_absorption_at_589_nm_per_μm": 0, "efficiency_of_an_ideal_solar_cell_0.5_μm_thick_by_direct_absorption_percent": 6.4}, "structure": {"cell": {"a": 3.736, "c": 12.194}, "sites": [["Bi", "2a", 0, 0, 0], ["Au", "2c", "1/3", "2/3", 0.25], ["O", "4f", "1/3", "2/3", 0.085]], "relaxed_in": "r²SCAN", "starting_structure": "a calculated one from the Alexandria database"}, "ground_state": {"method": "r²SCAN", "program": "dft", "energy_above_hull_meV_per_atom": 140, "magnetic_order": "none"}, "notes_on_the_results": {"notes": ["Every transition is moved up by 0.75 eV, which without the coupling would make the least direct gap 2.60 eV, as in HSE06. The coupling narrows r²SCAN's least direct gap by 0.46 eV, to 1.39 eV, which the shift makes 2.14 eV. It narrows r²SCAN's band gap by 0.41 eV, and the same change turns the 1.44 eV in HSE06 into 1.03 eV.", "The polarisations' onsets lie close together: their spread, from where one reaches 1 per μm to where all do, is 0.01 eV.", "Up to 9 eV, the mean ε₂, smoothed by 0.1 eV, has a peak of 8.3 at 4.8 eV.", "The mean index rises by 0.2485 from 656 to 486 nm, for an Abbe number of 7.3, which doesn't count, since the crystal absorbs at or near those wavelengths.", "Sunlight (AM1.5G) offers 46.6 mA/cm² above the band gap of 1.03 eV, of which a film 500 nm thick on a mirror, with no reflection at its front, absorbs 9.9 by direct transitions. With only the radiative loss of a perfect absorber with that gap, a film's efficiency would be 6.4%. With so indirect a gap a real film also absorbs with a phonon's help, as silicon does, and could be far more efficient.", "Without the coupling, by the same functional and shift, absorption would reach 1 per μm at 2.78 eV, which is 1.34 eV above its band gap of 1.44 eV; the spread between polarisations would be 0.20 eV; the index at 589 nm would be 2.61; a film's efficiency would be 3.6%.", "The remaining notes are on the crystal's structure and ground state.", "Another structure of this formula, one from the Materials Project in space group P2_1/m, lies 92 meV per atom below the crystal.", "In our tests on compounds of Rh, Ir, Pd, Pt or Au with oxygen or a halogen, so narrow a gap in r²SCAN was typically 45 to 65% narrower than HSE06's, which may itself be too wide."]}, "run_times": {"this_property": ["r²SCAN single point (8 atoms, 72 k-points): 5 s on 4 vCPUs (Intel Xeon).", "HSE06 single point with band energies (8 atoms, 147 k-points, bands at 5 k-points): 35 s on 16 vCPUs (Intel Xeon).", "r²SCAN+SOC single point with band energies (8 atoms, 147 k-points, with a search for the band edges over many further k-points): 15 s on 16 vCPUs (Intel Xeon).", "r²SCAN+SOC single point with independent-particle optics (8 atoms, 484 k-points, 30,976-point k-mesh for the optics, 152 bands): 19 min on 16 vCPUs (Intel Xeon).", "r²SCAN single point with independent-particle optics (8 atoms, 484 k-points, 30,976-point k-mesh for the optics, 76 bands): 1.8 min on 16 vCPUs (Intel Xeon).", "r²SCAN single point with independent-particle optics (8 atoms, 300 k-points, 76 bands, k·p interpolation between the k-points): 41 s on 4 vCPUs (Intel Xeon).", "Together these used 5.8 vCPU-hours."]}}